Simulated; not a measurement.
{"formula": "LiCuAu2", "space_group": "P4/mmm", "property": "plasma frequency and Fermi velocity", "method": {"name": "r²SCAN", "program": "The DFT code and BoltzTraP2 26.3.1", "known_error": "In our tests on 28 metals, its plasma frequencies missed the measured ones by 13% in the median and were mostly too high, most of all in the magnets Fe and FeSn, at 1.7 and 2.6 times the measured."}, "notes": ["BoltzTraP2 interpolated the bands from 2070 irreducible k-points. The sums over the Fermi surface are at 300 K, without spin–orbit coupling. The plasma frequency is Drude's, unscreened. All electrons are taken to have one mean free path λ, which isn't calculated. Correlations that make electrons heavier are left out."], "structure": {"cell": {"a": 4.108, "c": 3.439}, "sites": [["Li", "1a", 0, 0, 0], ["Cu", "1c", 0.5, 0.5, 0], ["Au", "2e", 0, 0.5, 0.5]], "relaxed_in": "r²SCAN", "starting_structure": "a calculated one from the Alexandria database"}, "values": {"plasma_frequency_eV": 7.48, "rms_fermi_velocity_1e5_m_per_s": 11.2, "resistivity_times_mean_free_path_1e-16_ohm_m2": 10.5, "lowest_plasma_frequency_eV": 6.38, "highest_plasma_frequency_eV": 7.97, "resistivity_times_mean_free_path_along_best_axis_1e-16_ohm_m2": 9.29, "resistivity_times_mean_free_path_along_worst_axis_1e-16_ohm_m2": 14.1}, "ground_state": {"method": "r²SCAN", "program": "dft", "energy_above_hull_meV_per_atom": 0, "magnetic_order": "none"}, "notes_on_the_results": {"notes": ["The plasma frequency is 7.97 eV in the ab plane and 6.38 along c, with a root mean square of 7.48. On their own k-mesh, these sums have 0.25 states per eV and atom at the Fermi level.", "The resistivity times λ is 9.29 × 10⁻¹⁶ Ω m² in the ab plane and 14.1 along c, with a harmonic mean of 10.5."]}, "run_times": {"this_property": ["r²SCAN single point with band energies, 6 runs (4 atoms, 768 k-points): from 11 s (bands at 125 k-points) to 20 s (bands at 774 k-points) on 4 vCPUs (Intel Xeon), summing to 86 s.", "r²SCAN single point with band energies (4 atoms, 768 k-points, bands at 2,070 k-points): 9 s on 16 vCPUs (Intel Xeon).", "BoltzTraP2, band interpolation and Boltzmann transport, 4 runs (4 atoms, 3 bands): from 8 s (125 irreducible k-points) to 33 s (2,070 irreducible k-points) on 4 vCPUs (Intel Xeon), summing to 69 s.", "Together these used 13 vCPU-minutes."]}}